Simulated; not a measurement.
{"formula": "Ba4AsCl5", "space_group": "Immm", "property": "relaxed structure and formation energy", "method": {"name": "r²SCAN+rVV10", "program": "dft"}, "notes": ["A learned potential took the relaxation's first steps, and DFT finished it. No distortion of lower symmetry was looked for, except any that an order of spins or orbitals brings, so the crystal may be unstable against one.", "The hull is built from a list of measured and predicted phases of these elements, in the same method. Most of those were relaxed by a learned potential and then loosely by DFT, which in a few left the potential's cell as it was.", "A label such as Ba1 counts that element's sites, in the structure's order.", "The formation energy is relative to bcc Ba, grey As and Cl₂ molecules.", "Our list of phases has no other structure of this formula, so none was compared.", "The gap of a halide in r²SCAN+rVV10 is typically 25 to 35% too narrow, by our tests."], "structure": {"cell": {"a": 4.787, "b": 8.544, "c": 17.519}, "sites": [["Ba", "4g", 0, 0.2479, 0], ["Ba", "4i", 0, 0, 0.3108], ["As", "2c", 0.5, 0.5, 0], ["Cl", "2b", 0, 0.5, 0.5], ["Cl", "8l", 0, 0.2606, 0.1756]], "relaxed_in": "r²SCAN+rVV10", "before_relaxation": {"source": "a calculated one from the Alexandria database", "space_group": "Immm", "cell": {"a": 4.844, "b": 8.742, "c": 17.798}, "sites": [["Ba", "4g", 0, 0.2506, 0], ["Ba", "4i", 0, 0, 0.312], ["As", "2c", 0.5, 0.5, 0], ["Cl", "2b", 0, 0.5, 0.5], ["Cl", "8l", 0, 0.2646, 0.1752]]}}, "values": {"formation_energy_eV_per_atom": -2.582, "energy_above_hull_meV_per_atom": 50, "cohesive_energy_eV_per_atom": 4.43, "band_gap_eV": 1.77, "gap_is_direct": false, "least_direct_gap_eV": 1.79, "density_g_per_cm3": 3.71, "volume_Å3_per_atom": 35.83, "magnetic_order": "none", "dimensions_of_bonding": 3, "is_polar": false, "nearest_neighbours_Å": {"Ba–Cl": 3.08, "Ba–As": 3.22}, "neighbours": {"Ba1": "4 Cl (2 at 3.08 and 2 at 3.20 Å) and 2 As at 3.22 Å [BaCl₄As₂ octahedron, angles 83 to 97°]", "Ba2": "6 Cl (4 at 3.16 and 2 at 3.25 Å) and 1 As at 3.31 Å", "As": "6 Ba (4 at 3.22 and 2 at 3.31 Å)", "Cl1": "4 Ba at 3.20 Å", "Cl2": "4 Ba (1 at 3.08, 2 at 3.16 and 1 at 3.25 Å)"}, "lowest_mixture_of_other_formulas": [{"formula": "BaCl2", "space_group": "Pnma", "share_of_atoms": 0.6, "formation_energy_eV_per_atom": -3.03, "structure_is_from": "the Materials Project"}, {"formula": "Ba2AsCl", "space_group": "R-3m", "share_of_atoms": 0.4, "formation_energy_eV_per_atom": -2.033, "structure_is_by_analogy": true}], "energy_above_that_mixture_meV_per_atom": 50}, "notes_on_the_results": {"notes": ["Through its 2 As and 4 Cl, Ba1 shares edges with 8 Ba, and corners with 6 Ba (Ba–Cl/As–Ba 135 to 180°). Through its 1 As and 6 Cl, Ba2 shares edges with 10 Ba, and corners with 3 Ba.", "The relaxed crystal is itself among the listed phases, one from Alexandria.", "No moments survive from a start with parallel spins.", "The band gap is indirect, from the zone-boundary point k = (0.5, 0, 0.5) to Γ. The least direct gap lies at Γ. Here k is in the reciprocal axes of the conventional cell."], "on_the_method": {"known_error": "On compounds with a large volume per atom in our tests, it missed measured formation enthalpies by 0.06 eV per atom and volumes by 1.7% on average. Its competing phases and elements may have used any of our builds. Put on one zero, their energies agreed within 0.13 meV per atom in nine of ten, but about one magnetic run in fifty ended in another state."}}, "run_times": {"relaxation_and_ground_state": ["The learned potential PET-MAD, first guess at the structure, which DFT may not use (10 atoms): 9 s on 4 vCPUs (Intel Xeon).", "r²SCAN+rVV10 single point (10 atoms, 24 k-points, spin-polarised): 18 s on 4 vCPUs (Intel Xeon).", "r²SCAN+rVV10 relaxation (10 atoms, 24 k-points, 6 steps): 26 s on 4 vCPUs (Intel Xeon).", "r²SCAN+rVV10 relaxation (10 atoms, 135 k-points, 2 steps): 10 s on 16 vCPUs (Intel Xeon).", "r²SCAN+rVV10 single point with band energies (10 atoms, 24 k-points, bands at 59 k-points): 10 s on 16 vCPUs (Intel Xeon).", "r²SCAN+rVV10 single point with band energies, 2 runs (10 atoms, 24 k-points): 17 s (bands at 11 k-points) and 24 s (bands at 20 k-points) on 4 vCPUs (Intel Xeon).", "Together these used 12 vCPU-minutes."]}}